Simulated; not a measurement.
{"material": "amorphous SiO₂/largely crystalline HfO₂ with an oxide layer of 50% Nb and 50% Ta", "family": "dipole layers between amorphous silica and largely crystalline hafnia", "design": {"dopant": "Nb", "codopant": "Ta", "share": 50}, "added_cations_1e14_per_cm2": {"Nb": 3.63, "Ta": 3.63}, "method": "Learned potentials made this structure. NEP89 quenched the two films, and PET-MAD relaxed them, and then, with every mass set to 25 u, melted the middle of the stack at 5000 K, held it at 3200 K for 4.5 ps, cooled it to 1400 K in 9 ps and then to 100 K, and relaxed it. r²SCAN at 500 eV (PAW, Γ point, dipole correction) then relaxed it for up to 12 steps, towards 0.12 eV/Å. Atoms tagged 0 stayed where the potentials put them, and those tagged 2 moved as one body. The undoped stacks' and crystalline oxides' values were calculated beforehand in the DFT code, with the same PAW files. A threshold shift is the vacuum step of a blank, which is the same stack with a layer of HfO₂, less this stack's.", "check_against_measurements": "This method missed its check: for six elements, differences between mean shifts were 0.32 V off, where 0.25 was allowed and predicting no change gives 0.44. That supports a large change's direction, and not its size. The other quantities are unchecked. No measured shift was compared for Nb.", "limits": "There is no silicon channel, gate metal or fixed charge, and the layer was put at the interface by hand. The potentials have no explicit long-range electrostatics. PET-MAD's energies favour large dipoles more than r²SCAN's do, so it probably exaggerates differences between layers. The slab's free faces can set its gap. The melt's height is fixed by an assumed volume for each oxide, which the added thickness mostly repeats.", "note": "This is one small glass. Its step scatters from glass to glass by 0.6 to 1.2 V, depending on the layer, so only the mean of many is a prediction. A state's shares are as the DFT code divides it among the atoms, and another division would give other shares.", "zero_of_the_shifts": "The blank only adds HfO₂ to HfO₂, which should shift nothing, yet its vacuum step lies 0.26 ± 0.05 V from that of the stack with no layer, for an unknown cause. So the zero of these shifts is unsure by about that much, and those from the blank were mostly more negative than the measured ones. This layer's mean shift is negative from the blank and positive from the stack with no layer, so the calculation doesn't show which way it moves a threshold.", "threshold_shift_of_all_cells_V": {"mean": -0.201, "standard_error": 0.067, "cells": 128, "mean_from_the_stack_with_no_layer": 0.063}, "r2SCAN": {"vacuum_step_hafnia_less_silica_eV": -1.294, "slab_gap_eV": 2.818, "highest_filled_state_shares": {"Si": 0.0, "O": 0.95, "Hf": 0.05, "Nb": 0.0, "Ta": 0.0}, "lowest_empty_state_shares": {"Si": 0.0, "O": 0.31, "Hf": 0.01, "Nb": 0.59, "Ta": 0.09}, "threshold_shift_V": -0.399, "largest_force_left_eV_per_angstrom": 0.089, "dopants": {"Nb": {"effective_coordination_number": 4.5, "oxygen_bond_angstrom": 1.894, "share_of_its_oxygens_on_Si": 0.06, "share_of_its_oxygens_on_Hf": 0.38}, "Ta": {"effective_coordination_number": 5.21, "oxygen_bond_angstrom": 1.941, "share_of_its_oxygens_on_Si": 0.17, "share_of_its_oxygens_on_Hf": 0.33}}, "Si_O_Si_bridges": 43, "oxygens_on_one_Si": 10, "O_O_bonds": 0}, "structure_from_the_learned_potentials": {"cell_angstrom": [10.5, 10.5, 30.0], "elements": "Si O O O O O Si O O O O O Si Si O Si O O O Si O O O Si O Si Si Si O O Si Si O Si Si Si O O O Si Si O Si O O Si O O O O O Si O Si O O O O Si O Si O Si O O O O O O O O O O O O O O O Hf Hf O O O O O Hf Hf Hf Hf O O O O O O O Hf O Hf Hf O Hf O Hf Hf O O O O O Hf O O O O O O Hf O O O Hf O O Hf Hf O Hf O O Hf O Hf Hf O Hf O O O O O O Hf Hf Nb O O O O O O O O Nb Ta O Ta O Ta O O Nb Nb O O O O O O O Ta O", "tags": "1101111100111111100001001000011101100010000010000010101010100010111001111112221212212121112122112122222122211121121221121211111222122122111222111111111111111111111111111111", "positions_angstrom": [[10.061, 2.202, 11.797], [2.501, 3.553, 13.494], [5.498, 1.942, 7.896], [4.967, 8.259, 11.91], [8.471, 1.793, 12.007], [3.594, 6.582, 10.503], [2.267, 6.424, 9.564], [0.169, 3.55, 15.514], [8.62, 5.064, 6.797], [3.021, 6.167, 8.103], [3.672, 0.451, 12.189], [7.63, 4.038, 11.165], [6.138, 9.011, 11.015], [7.207, 2.83, 12.121], [3.949, 5.868, 12.954], [5.112, 4.236, 17.376], [6.282, 6.172, 11.412], [2.45, 4.68, 5.894], [6.457, 4.384, 8.125], [3.416, 8.642, 6.358], [3.221, 0.674, 7.536], [8.129, 5.905, 9.384], [1.993, 8.897, 7.154], [6.089, 3.212, 7.074], [7.728, 0.418, 14.592], [8.752, 9.887, 7.419], [2.376, 6.126, 6.588], [6.188, 8.374, 7.908], [5.011, 3.895, 6.071], [3.784, 1.696, 10.004], [2.562, 5.166, 13.58], [4.739, 1.17, 11.186], [9.232, 0.253, 6.119], [7.796, 5.616, 10.938], [0.24, 5.32, 11.637], [0.744, 7.982, 7.68], [3.233, 3.182, 7.889], [9.786, 8.64, 7.591], [1.221, 7.651, 9.22], [7.53, 5.58, 7.912], [8.826, 3.444, 6.698], [0.48, 1.343, 7.737], [0.002, 1.269, 6.177], [3.533, 9.895, 5.327], [1.202, 5.399, 10.293], [3.462, 3.5, 6.29], [7.404, 2.807, 6.226], [4.726, 8.61, 7.291], [8.807, 0.345, 8.738], [3.287, 2.171, 5.383], [6.41, 5.096, 17.605], [3.953, 1.818, 8.438], [1.239, 5.821, 12.837], [2.821, 0.724, 5.93], [0.439, 1.558, 12.987], [9.991, 2.781, 5.77], [5.737, 2.344, 11.635], [9.069, 2.975, 8.24], [4.696, 6.636, 11.71], [6.768, 6.92, 7.49], [9.789, 1.638, 8.797], [0.836, 6.633, 6.75], [2.389, 4.702, 16.656], [7.237, 9.408, 7.245], [5.705, 0.01, 10.661], [10.411, 1.757, 10.277], [10.331, 3.787, 11.89], [3.229, 7.18, 5.676], [1.272, 0.677, 5.416], [9.249, 6.08, 11.632], [7.07, 3.218, 13.681], [6.286, 8.368, 9.539], [3.681, 5.408, 20.911], [9.025, 7.216, 18.687], [6.424, 1.716, 20.966], [10.09, 5.435, 24.624], [2.033, 5.441, 24.663], [7.601, 3.693, 22.855], [2.856, 2.133, 18.872], [0.885, 0.185, 24.244], [9.627, 2.018, 17.912], [10.127, 3.684, 22.666], [2.034, 8.934, 24.663], [5.279, 9.218, 14.769], [4.834, 5.447, 24.605], [7.631, 8.836, 19.421], [3.465, 8.94, 23.128], [10.338, 3.844, 20.54], [2.295, 5.825, 19.422], [3.63, 9.053, 20.88], [4.836, 1.946, 24.606], [1.297, 7.769, 19.554], [10.127, 7.187, 22.667], [4.876, 7.192, 22.646], [0.902, 5.591, 20.836], [2.44, 9.006, 14.282], [8.718, 5.442, 23.151], [6.618, 0.079, 19.065], [8.717, 1.943, 23.15], [0.885, 7.187, 24.245], [7.603, 7.194, 22.855], [6.126, 0.195, 24.238], [4.834, 8.944, 24.602], [2.819, 9.086, 18.837], [0.886, 3.686, 24.245], [2.347, 0.187, 22.845], [4.875, 3.69, 22.65], [3.902, 0.356, 18.951], [8.014, 7.934, 14.829], [6.524, 7.172, 19.188], [6.127, 3.694, 24.238], [8.908, 5.48, 20.955], [6.178, 8.904, 20.891], [7.274, 5.444, 24.668], [3.8, 5.199, 17.353], [2.349, 3.69, 22.848], [10.09, 8.943, 24.622], [1.414, 2.242, 14.569], [9.208, 2.142, 20.912], [2.036, 1.936, 24.663], [4.329, 8.973, 17.375], [6.127, 7.194, 24.235], [6.206, 5.33, 20.734], [1.431, 0.587, 18.886], [5.063, 7.117, 20.57], [7.6, 5.433, 19.205], [1.62, 3.457, 19.683], [3.466, 1.939, 23.131], [7.277, 1.946, 24.673], [7.599, 0.196, 22.856], [5.431, 3.453, 20.635], [7.274, 8.946, 24.669], [3.465, 5.442, 23.13], [5.111, 0.133, 20.58], [2.346, 7.19, 22.843], [8.717, 8.945, 23.149], [8.887, 8.678, 21.007], [3.706, 7.237, 19.065], [3.788, 2.048, 20.862], [4.874, 0.193, 22.649], [10.094, 1.936, 24.619], [10.125, 0.183, 22.664], [10.141, 7.193, 20.528], [7.962, 1.601, 19.49], [8.266, 9.441, 13.708], [7.304, 8.563, 17.221], [0.494, 0.683, 15.803], [0.137, 7.416, 15.573], [5.288, 1.206, 14.039], [10.097, 9.432, 13.791], [8.822, 5.618, 16.467], [9.46, 4.389, 18.738], [9.648, 9.342, 16.683], [8.945, 7.502, 16.491], [0.887, 9.157, 15.346], [7.158, 3.405, 19.346], [6.433, 2.166, 15.157], [1.324, 5.394, 17.65], [3.892, 10.324, 13.95], [7.464, 9.083, 11.98], [2.448, 5.406, 15.19], [9.418, 3.818, 16.825], [5.812, 9.531, 16.561], [2.929, 0.982, 14.967], [5.236, 3.378, 15.998], [2.399, 3.053, 16.885], [1.623, 9.256, 17.122], [6.004, 0.862, 16.613], [7.96, 2.924, 16.211], [4.642, 3.266, 18.671], [10.469, 0.314, 17.712], [9.153, 10.317, 18.994]]}, "structure_after_r2SCAN": {"cell_angstrom": [10.5, 10.5, 30.0], "elements": "Si O O O O O Si O O O O O Si Si O Si O O O Si O O O Si O Si Si Si O O Si Si O Si Si Si O O O Si Si O Si O O Si O O O O O Si O Si O O O O Si O Si O Si O O O O O O O O O O O O O O O Hf Hf O O O O O Hf Hf Hf Hf O O O O O O O Hf O Hf Hf O Hf O Hf Hf O O O O O Hf O O O O O O Hf O O O Hf O O Hf Hf O Hf O O Hf O Hf Hf O Hf O O O O O O Hf Hf Nb O O O O O O O O Nb Ta O Ta O Ta O O Nb Nb O O O O O O O Ta O", "tags": "1101111100111111100001001000011101100010000010000010101010100010111001111112221212212121112122112122222122211121121221121211111222122122111222111111111111111111111111111111", "positions_angstrom": [[10.104, 2.237, 11.786], [2.54, 3.646, 13.44], [5.498, 1.942, 7.896], [5.011, 8.278, 11.881], [8.516, 1.814, 12.016], [3.606, 6.621, 10.478], [2.276, 6.44, 9.554], [0.176, 3.74, 15.412], [8.62, 5.064, 6.797], [3.021, 6.167, 8.103], [3.701, 0.514, 12.177], [7.671, 4.042, 11.089], [6.163, 9.047, 10.992], [7.252, 2.86, 12.076], [3.983, 5.92, 12.911], [5.128, 4.461, 17.295], [6.302, 6.168, 11.372], [2.45, 4.68, 5.894], [6.457, 4.384, 8.125], [3.416, 8.642, 6.358], [3.221, 0.674, 7.536], [8.162, 5.92, 9.358], [1.993, 8.897, 7.154], [6.089, 3.212, 7.074], [7.719, 0.548, 14.579], [8.752, 9.887, 7.419], [2.376, 6.126, 6.588], [6.188, 8.374, 7.908], [5.011, 3.895, 6.071], [3.786, 1.734, 10.003], [2.583, 5.255, 13.51], [4.765, 1.201, 11.156], [9.232, 0.253, 6.119], [7.819, 5.627, 10.906], [0.248, 5.355, 11.596], [0.744, 7.982, 7.68], [3.233, 3.182, 7.889], [9.786, 8.64, 7.591], [1.226, 7.664, 9.218], [7.53, 5.58, 7.912], [8.826, 3.444, 6.698], [0.48, 1.343, 7.737], [0.002, 1.269, 6.177], [3.533, 9.895, 5.327], [1.213, 5.401, 10.255], [3.462, 3.5, 6.29], [7.404, 2.807, 6.226], [4.726, 8.61, 7.291], [8.807, 0.345, 8.738], [3.287, 2.171, 5.383], [6.403, 5.351, 17.535], [3.953, 1.818, 8.438], [1.254, 5.889, 12.77], [2.821, 0.724, 5.93], [0.515, 1.642, 12.971], [9.991, 2.781, 5.77], [5.793, 2.35, 11.592], [9.069, 2.975, 8.24], [4.729, 6.67, 11.665], [6.768, 6.92, 7.49], [9.789, 1.638, 8.797], [0.836, 6.633, 6.75], [2.391, 4.886, 16.575], [7.237, 9.408, 7.245], [5.694, 0.026, 10.604], [10.424, 1.768, 10.268], [10.339, 3.827, 11.861], [3.229, 7.18, 5.676], [1.272, 0.677, 5.416], [9.257, 6.109, 11.606], [7.11, 3.324, 13.613], [6.304, 8.37, 9.532], [3.756, 5.615, 20.808], [9.105, 7.42, 18.605], [6.474, 1.965, 20.874], [10.15, 5.673, 24.533], [2.092, 5.679, 24.572], [7.66, 3.931, 22.764], [2.9, 2.338, 18.814], [0.944, 0.423, 24.153], [9.721, 2.226, 17.804], [10.187, 3.923, 22.576], [2.094, 9.172, 24.573], [5.329, 9.368, 14.709], [4.894, 5.685, 24.514], [7.69, 9.075, 19.37], [3.525, 9.178, 23.038], [10.401, 4.078, 20.464], [2.358, 6.035, 19.321], [3.68, 9.288, 20.79], [4.896, 2.184, 24.516], [1.358, 7.99, 19.456], [10.186, 7.425, 22.576], [4.935, 7.43, 22.556], [0.972, 5.821, 20.74], [2.465, 9.137, 14.234], [8.778, 5.681, 23.06], [6.67, 0.307, 18.996], [8.777, 2.181, 23.06], [0.945, 7.426, 24.155], [7.663, 7.433, 22.765], [6.185, 0.433, 24.148], [4.894, 9.182, 24.512], [2.889, 9.297, 18.774], [0.946, 3.924, 24.155], [2.406, 0.425, 22.755], [4.934, 3.928, 22.56], [3.957, 0.58, 18.86], [8.06, 8.116, 14.787], [6.604, 7.404, 19.122], [6.187, 3.932, 24.148], [8.975, 5.711, 20.859], [6.226, 9.137, 20.815], [7.334, 5.682, 24.577], [3.795, 5.4, 17.274], [2.409, 3.928, 22.758], [10.15, 9.181, 24.532], [1.444, 2.389, 14.558], [9.248, 2.39, 20.821], [2.096, 2.174, 24.572], [4.426, 9.182, 17.322], [6.187, 7.432, 24.145], [6.282, 5.558, 20.648], [1.475, 0.807, 18.868], [5.132, 7.339, 20.484], [7.652, 5.654, 19.102], [1.681, 3.692, 19.601], [3.526, 2.177, 23.041], [7.337, 2.184, 24.582], [7.659, 0.434, 22.766], [5.473, 3.703, 20.545], [7.334, 9.184, 24.578], [3.525, 5.68, 23.04], [5.168, 0.372, 20.492], [2.406, 7.428, 22.753], [8.777, 9.183, 23.059], [8.955, 8.906, 20.921], [3.774, 7.45, 18.98], [3.837, 2.275, 20.773], [4.933, 0.431, 22.559], [10.154, 2.174, 24.529], [10.185, 0.421, 22.573], [10.214, 7.422, 20.451], [8.0, 1.85, 19.413], [8.287, 9.598, 13.658], [7.385, 8.771, 17.176], [0.478, 0.856, 15.729], [0.186, 7.603, 15.534], [5.276, 1.381, 14.021], [10.124, 9.594, 13.756], [8.828, 5.802, 16.442], [9.511, 4.576, 18.661], [9.718, 9.505, 16.677], [9.006, 7.678, 16.464], [0.915, 9.357, 15.286], [7.186, 3.638, 19.227], [6.44, 2.338, 15.12], [1.335, 5.594, 17.564], [3.908, 10.469, 13.955], [7.486, 9.16, 11.948], [2.458, 5.556, 15.103], [9.453, 3.988, 16.759], [5.9, 9.713, 16.483], [2.943, 1.106, 14.999], [5.258, 3.586, 15.926], [2.404, 3.24, 16.798], [1.68, 9.512, 17.064], [6.049, 1.046, 16.584], [7.967, 3.117, 16.169], [4.671, 3.492, 18.586], [10.541, 0.499, 17.669], [9.193, 10.565, 18.93]]}, "run_times": ["melt and quench of 2 cells with the learned potential PET-MAD, 64 runs (172 atoms): 2,566 to 5,999 s each on 4 vCPUs (AMD EPYC, Intel Xeon).", "r²SCAN relaxation, 128 runs (172 atoms): 135 to 1,030 s each on 16 vCPUs (AMD EPYC, Intel Xeon).", "HSE06 single point, 4 runs (172 atoms): 442 to 1,088 s each on 16 vCPUs (AMD EPYC, Intel Xeon)."]}